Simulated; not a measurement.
{"formula": "AgScS2", "space_group": "R3m", "property": "spin–orbit splittings at the band edges", "method": {"name": "r²SCAN with spin–orbit coupling", "program": "dft", "known_error": "In our tests on 11 semiconductors with no atom heavier than tellurium, r²SCAN's split-off energies were typically 5% under the measured ones (in Carrier and Wei, arXiv:cond-mat/0403409), while its gaps are usually too narrow, and its spin splittings have had only one test against measurement (Sakano et al., arXiv:1205.3005)."}, "notes": ["The bands, and so the gap, were made self-consistent with spin–orbit coupling, with no atom moved.", "Coordinates of k are in the reciprocal axes of the conventional cell.", "The remaining notes are on the crystal's structure and ground state.", "r²SCAN puts Cu's and Ag's filled d levels too high, so such a compound's gap is typically 0.6 to 1.1 eV too narrow, and can close."], "caution": "The crystal's structure or ground state is in some doubt; see the notes after the results.", "values": {"r²SCAN_gap_without_the_coupling_eV": 1.73, "r²SCAN_gap_with_the_coupling_eV": 1.7, "valence_top_at": "near k = (0.15, 0.14, 0)", "conduction_bottom_at": "near k = (0.47, 0, 0.76)", "valence_spin_splitting_meV": 39, "conduction_spin_splitting_meV": 1}, "structure": {"cell": {"a": 3.721, "c": 19.568}, "sites": [["Ag", "3a", 0, 0, 0], ["Sc", "3a", 0, 0, 0.1671], ["S", "3a", 0, 0, 0.574], ["S", "3a", 0, 0, 0.7599]], "relaxed_in": "r²SCAN", "starting_structure": "a calculated one from the Alexandria database"}, "ground_state": {"method": "r²SCAN", "program": "dft", "energy_above_hull_meV_per_atom": 39, "magnetic_order": "none"}, "notes_on_the_results": {"notes": ["Without the coupling, neither edge is a threefold level that lies clear of the other bands, so no split-off energy is given.", "Spins at the valence edge: the band's two branches lie 39 meV apart. The edge is a valley away from the k-points at which time reversal makes them meet, so it has no linear coefficient. Of such points the band comes nearest to the edge at the zone-boundary point k = (0, 0, 1.5), 54 meV lower, near which its branches part by 2αk, with α of 0.18 eV Å along [0 0 1] and next to nothing across it.", "Spins at the conduction edge: the band's two branches lie within 1 meV of each other. The edge lies 0.101 Å⁻¹ from the zone-boundary point k = (0.5, 0, 0.5), where time reversal makes them meet, and 1.6 meV lower than the band there. That is more than the splitting, so the edge has been moved by something else, and no linear coefficient describes it.", "The remaining notes are on the crystal's structure and ground state.", "The crystal lies 39 meV per atom above another structure of this formula, one from Alexandria in space group C2."]}, "run_times": {"this_property": ["r²SCAN+SOC single point with band energies (4 atoms, 108 k-points, with a search for the band edges over many further k-points): 18 s on 4 vCPUs (Intel Xeon)."]}}